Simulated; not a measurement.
{"formula": "Mn3(PO4)2", "space_group": "P2_1/c", "property": "band gap", "method": {"name": "HSE06, without phonons or spin–orbit coupling", "program": "dft", "known_error": "We have no test on such salts of divalent manganese, and in our tests on ten ionic halides without moments, to which it gave 4 to 6 eV, HSE06 was 1.1 to 2.6 eV narrower than the measured band gap."}, "notes": ["The least direct gap is taken within one spin.", "HSE06's band edges were sought on its k-mesh, at points where the ground state's bands lie at or near their edges, and where its own levels pointed to a narrower gap. So a place that symmetry doesn't fix is usually taken from those bands, and is only rough.", "Excitations within a partly filled d shell can absorb light far below this gap.", "Coordinates of k are in the reciprocal axes of the conventional cell.", "The remaining notes are on the crystal's structure and ground state.", "r²SCAN+U can choose the wrong magnetic order, or give one to a crystal that really has none."], "caution": "The crystal's structure or ground state is in some doubt; see the notes after the results.", "values": {"band_gap_eV": 4.62, "gap_type": "indirect", "valence_top_at": "near k = (0.16, 0.45, 0.27)", "conduction_bottom_at": "Γ", "least_direct_gap_eV": 4.93, "least_direct_gap_at": "Γ", "sizes_of_the_largest_moments_within_atomic_spheres_μB": {"Mn": 4.26}}, "structure": {"cell": {"a": 5.254, "b": 6.685, "c": 9.979, "beta": 116.33}, "sites": [["Mn", "2a", 0, 0, 0], ["Mn", "4e", 0.2848, 0.1574, 0.3732], ["P", "4e", 0.3438, 0.6665, 0.3067], ["O", "4e", 0.1319, 0.7089, 0.1434], ["O", "4e", 0.2371, 0.0151, 0.8626], ["O", "4e", 0.3573, 0.1281, 0.1829], ["O", "4e", 0.3679, 0.6562, 0.9108]], "relaxed_in": "r²SCAN+U (U = 1.7 eV on Mn)", "starting_structure": "a measured one from the Crystallography Open Database"}, "ground_state": {"method": "r²SCAN+U", "program": "dft", "energy_above_hull_meV_per_atom": 0, "band_gap_eV": 3.54, "magnetic_order": "ferrimagnetic", "kind_of_order_is_decided_in_this_method": false}, "notes_on_the_results": {"notes": ["Both edges belong to the majority spin.", "The remaining notes are on the crystal's structure and ground state.", "The magnetic order is undecided, since the lowest states are too close to rank with confidence.", "The gap depends on the order: in r²SCAN+U and on the same k-points, another state, with opposed spins and no net moment, has a gap that is 0.24 eV wider."]}, "run_times": {"this_property": ["HSE06 single point with band energies (26 atoms, 24 k-points, bands at 1 k-point, spin-polarised): 55 s on 16 vCPUs (AMD EPYC)."]}}